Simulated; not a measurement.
{"formula": "Ca6Mg2Rh", "space_group": "Fm-3m", "property": "orbital make-up of the electronic states", "method": {"name": "r²SCAN, with Löwdin's projections of the states", "program": "our DFT code", "known_error": "In our tests on 61 crystals, our DFT code and VASP agreed within 0.05 eV on a centre and 1 point on a share nine times in ten, but another choice of orbitals often changes a share by 10 to 60% of itself, and typically moves a centre by 0.1 eV, or by 0.3 for an early metal's d and 0.7 for a metal's p."}, "notes": ["Our DFT code projects the states on free atoms' orbitals, made orthogonal by Löwdin's method, and our own script averages over energy, so counts and shares are approximate.", "A shell's centre is the mean energy of the middle 80% of its filled states, over all its element's atoms, and its marks are the means around their 10% and 90% points. Its count includes its share of the bonds, so a formally empty shell has one too.", "Energies are from the Fermi level, and states are counted down to −12 eV. A shell may have gaps between its marks, so its centre is a mean and needn't be a level. Weight in a distant band can pull a mark far out, and the centre too.", "Densities of states are of both spins, and are converged to about 5%, except beside narrow peaks and in dips. Those at the Fermi level are averaged over about 0.1 eV, so beside a steep edge they take in its tail.", "The empty d shell of Ca is projected on for the shares, and not for the counts.", "The d shell of Ca is wide enough to take in part of the neighbours' states, so its weight at the Fermi level can be too high."], "caution": "Some of these results are doubtful; see the notes after them.", "values": {"filled_shells": {"Rh 4d": {"electrons_per_atom": 9.2, "centre_eV": -2.25, "lower_mark_eV": -2.5, "upper_mark_eV": -1.9}}, "states_at_the_fermi_level_per_eV_per_atom": 0.72, "mean_states_per_eV_per_atom_in_ranges_from_the_fermi_level": {"−1.5 to 0 eV": 0.56, "−0.3 to 0 eV": 0.7, "0 to 0.3 eV": 0.8, "0 to 1.5 eV": 0.87}, "shares_at_the_fermi_level_percent": {"Ca 3d": 53, "Rh 4d": 2, "the rest": 45}, "states_at_the_fermi_level_per_eV_per_atom_of_its_element": {"Ca 3d": 0.58, "Rh 4d": 0.13}}, "structure": {"cell": {"a": 10.806}, "sites": [["Ca", "24e", 0.2495, 0, 0], ["Mg", "8c", 0.25, 0.25, 0.25], ["Rh", "4a", 0, 0, 0]], "relaxed_in": "r²SCAN", "starting_structure": "a calculated one from the Alexandria database"}, "ground_state": {"method": "r²SCAN", "program": "our DFT code", "energy_above_hull_meV_per_atom": 72, "magnetic_order": "none"}, "notes_on_the_results": {"notes": ["Within 1.5 eV of the Fermi level the density of states, per eV and atom and averaged over about 0.1 eV, is highest (1.14) at +0.75 eV. It stays above half of that from −0.42 to +1.48 eV. Within 1.5 eV of the Fermi level it is lowest (0.40) at −1.25 eV.", "The rest of the states lies in shells that aren't named, such as most elements' outer s, or in no orbital, as between the atoms. At the Fermi level it is so large that the named shells are a poor description. Most metals' empty p shells aren't projected on, so their neighbours' counts and shares take in part of that weight."]}, "run_times": {"this_property": ["Our DFT code, r²SCAN single point with density of states, 2 runs (9 atoms, 6×6×6 k-mesh, 11×11×11 k-mesh for the density of states): 27 to 28 s each on 4 vCPUs (AMD EPYC).", "Of these, the runs added for the analysis of the shells (methods run: r²SCAN) used 1.8 vCPU-minutes.", "Of these, the runs added for the analysis of the Fermi level (methods run: r²SCAN) used 1.9 vCPU-minutes.", "A calculation may also rest on runs that weren't added for it."]}}